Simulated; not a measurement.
{"material": "amorphous SiO₂/largely crystalline HfO₂ with an oxide layer of 75% La and 25% Al", "family": "dipole layers between amorphous silica and largely crystalline hafnia", "design": {"dopant": "La", "codopant": "Al", "share": 25}, "added_cations_1e14_per_cm2": {"Al": 1.81, "La": 5.44}, "method": "Learned potentials made this structure. NEP89 quenched the two films, and PET-MAD relaxed them, and then, with every mass set to 25 u, melted the middle of the stack at 5000 K, held it at 3200 K for 4.5 ps, cooled it to 1400 K in 9 ps and then to 100 K, and relaxed it. r²SCAN at 500 eV (PAW, Γ point, dipole correction) then relaxed it for up to 12 steps, towards 0.12 eV/Å. Atoms tagged 0 stayed where the potentials put them, and those tagged 2 moved as one body. The undoped stacks' and crystalline oxides' values were calculated beforehand in the DFT code, with the same PAW files. A threshold shift is the vacuum step of a blank, which is the same stack with a layer of HfO₂, less this stack's.", "check_against_measurements": "This method missed its check: for six elements, differences between mean shifts were 0.32 V off, where 0.25 was allowed and predicting no change gives 0.44. That supports a large change's direction, and not its size. The other quantities are unchecked. Measured with Al alone, in other stacks: +40 mV for each 10¹⁴/cm² (Suarez-Segovia et al., IEEE Electron Device Letters), and +0.12 V for 0.56 nm of its oxide (Zheng et al., IEEE Transactions on Electron Devices, 2022).", "limits": "There is no silicon channel, gate metal or fixed charge, and the layer was put at the interface by hand. The potentials have no explicit long-range electrostatics. PET-MAD's energies favour large dipoles more than r²SCAN's do, so it probably exaggerates differences between layers. The slab's free faces can set its gap. The melt's height is fixed by an assumed volume for each oxide, which the added thickness mostly repeats.", "note": "This is one small glass. Its step scatters from glass to glass by 0.6 to 1.2 V, depending on the layer, so only the mean of many is a prediction. A state's shares are as the DFT code divides it among the atoms, and another division would give other shares.", "zero_of_the_shifts": "The blank only adds HfO₂ to HfO₂, which should shift nothing, yet its vacuum step lies 0.26 ± 0.05 V from that of the stack with no layer, for an unknown cause. So the zero of these shifts is unsure by about that much, and those from the blank were mostly more negative than the measured ones.", "threshold_shift_of_all_cells_V": {"mean": -0.486, "standard_error": 0.073, "cells": 128, "mean_from_the_stack_with_no_layer": -0.221}, "r2SCAN": {"vacuum_step_hafnia_less_silica_eV": -2.087, "slab_gap_eV": 3.151, "highest_filled_state_shares": {"O": 0.94, "Si": 0.03, "Hf": 0.0, "La": 0.03, "Al": 0.01}, "lowest_empty_state_shares": {"O": 0.43, "Si": 0.0, "Hf": 0.57, "La": 0.0, "Al": 0.0}, "threshold_shift_V": 0.528, "largest_force_left_eV_per_angstrom": 0.045, "dopants": {"Al": {"effective_coordination_number": 3.96, "oxygen_bond_angstrom": 1.77, "share_of_its_oxygens_on_Si": 0.62, "share_of_its_oxygens_on_Hf": 0.38}, "La": {"effective_coordination_number": 5.07, "oxygen_bond_angstrom": 2.412, "share_of_its_oxygens_on_Si": 0.56, "share_of_its_oxygens_on_Hf": 0.4}}, "Si_O_Si_bridges": 41, "oxygens_on_one_Si": 14, "O_O_bonds": 0}, "structure_from_the_learned_potentials": {"cell_angstrom": [10.5, 10.5, 29.0], "elements": "O O Si O O O O Si Si O O Si O O O Si O O Si Si Si O O Si O O O Si O O Si Si O O O O O Si Si O O O Si Si O O Si O O Si O O O O O O O O O Si O Si Si O O O O Si Si O O Si O Hf O Hf O Hf Hf O O Hf Hf O O O O Hf O O O O O O O Hf O Hf O Hf O Hf O O Hf O O Hf O O O Hf O Hf O O O O O Hf O O O Hf O O O O Hf Hf O Hf Hf Hf O O O Hf O O O O O Hf La O O La O O Al Al O O O O O O O O La La La La", "tags": "01110100010100111001001000001100110001001010111011101010000110101111011111221112112122221122211211111212211122222222111112111212122112122221122211111111111111111111", "positions_angstrom": [[2.293, 9.936, 7.079], [7.832, 0.594, 9.808], [2.534, 6.591, 11.763], [2.736, 5.567, 10.55], [10.026, 10.475, 7.284], [10.066, 8.399, 11.543], [7.614, 9.796, 5.975], [3.198, 8.731, 6.484], [0.568, 2.601, 8.552], [0.104, 1.758, 15.366], [9.346, 1.275, 5.187], [3.269, 3.159, 12.08], [1.461, 1.271, 8.56], [9.196, 4.045, 5.318], [5.404, 0.44, 14.332], [6.805, 6.381, 9.675], [7.685, 4.407, 15.485], [6.15, 9.936, 8.131], [1.002, 10.329, 7.978], [8.311, 4.417, 11.509], [3.392, 6.002, 7.361], [3.493, 7.612, 7.637], [5.637, 5.694, 14.233], [0.441, 7.893, 5.684], [5.853, 1.203, 6.169], [0.282, 7.858, 7.326], [1.754, 5.787, 7.427], [6.083, 5.442, 6.626], [7.349, 7.857, 9.96], [5.427, 0.083, 10.616], [0.398, 6.431, 8.136], [9.341, 2.633, 6.108], [8.026, 5.321, 10.205], [3.42, 3.035, 10.466], [2.081, 8.043, 5.412], [0.166, 2.857, 7.01], [4.703, 9.292, 6.003], [2.896, 4.286, 9.566], [6.062, 10.117, 6.514], [10.09, 9.16, 5.103], [1.709, 3.41, 12.518], [6.029, 2.026, 8.63], [0.698, 4.59, 13.039], [9.2, 10.286, 5.879], [0.866, 9.453, 9.362], [1.406, 3.859, 9.106], [6.359, 9.597, 14.511], [9.614, 5.577, 7.54], [9.394, 0.696, 11.752], [4.794, 1.921, 14.154], [9.827, 2.368, 9.545], [6.267, 6.156, 8.069], [4.205, 4.31, 12.613], [4.55, 5.86, 6.159], [3.864, 1.769, 12.772], [10.116, 6.56, 5.172], [7.469, 5.895, 5.853], [5.995, 3.833, 6.63], [8.076, 2.392, 7.087], [6.26, 0.547, 9.324], [3.886, 6.957, 12.591], [9.087, 5.544, 5.964], [8.849, 1.637, 10.613], [3.85, 4.76, 8.33], [2.14, 8.072, 11.161], [9.791, 4.544, 12.222], [5.922, 8.675, 13.257], [0.644, 8.26, 10.418], [6.465, 2.39, 7.112], [7.973, 2.875, 11.215], [0.43, 6.8, 9.677], [6.703, 4.458, 14.242], [4.43, 2.342, 18.158], [8.246, 1.091, 19.557], [4.647, 0.571, 21.888], [8.139, 1.833, 23.466], [10.133, 9.97, 16.791], [1.199, 3.5, 19.247], [3.709, 3.599, 16.844], [6.385, 2.984, 23.895], [4.714, 7.47, 18.187], [3.007, 8.677, 18.532], [9.885, 4.418, 22.364], [8.075, 2.382, 17.999], [4.646, 5.821, 21.882], [9.892, 0.542, 23.841], [1.136, 0.576, 21.883], [4.641, 7.08, 23.464], [2.402, 1.964, 19.895], [7.898, 10.118, 18.121], [9.895, 8.234, 23.894], [8.142, 8.549, 22.08], [4.644, 8.548, 22.075], [6.356, 1.311, 20.003], [2.107, 0.028, 17.928], [4.64, 1.833, 23.467], [6.42, 5.482, 20.041], [1.052, 6.052, 16.523], [10.338, 1.946, 19.395], [4.416, 5.792, 19.529], [4.878, 4.901, 17.815], [1.137, 1.833, 23.465], [3.754, 2.276, 15.317], [1.136, 3.3, 22.074], [1.138, 7.084, 23.46], [9.977, 7.188, 16.843], [10.158, 4.392, 17.07], [6.207, 8.873, 18.062], [6.396, 0.542, 23.838], [4.639, 3.295, 22.072], [2.888, 5.791, 23.826], [9.892, 9.67, 22.367], [8.135, 5.826, 21.883], [2.888, 4.414, 22.361], [8.136, 3.299, 22.076], [1.13, 5.824, 21.88], [4.645, 10.061, 18.364], [2.885, 4.534, 20.219], [0.965, 8.497, 19.027], [9.566, 8.608, 18.144], [1.531, 5.582, 18.366], [2.889, 8.231, 23.892], [2.935, 9.931, 20.292], [4.376, 1.108, 19.65], [10.294, 4.658, 20.191], [6.39, 5.791, 23.84], [6.481, 8.774, 20.191], [6.389, 8.232, 23.897], [0.958, 6.582, 19.996], [6.395, 9.666, 22.369], [8.147, 0.575, 21.885], [1.115, 0.343, 19.694], [7.604, 7.136, 20.286], [6.388, 4.418, 22.366], [6.002, 8.913, 15.962], [9.887, 2.985, 23.894], [2.889, 0.542, 23.834], [8.141, 7.081, 23.468], [2.888, 2.982, 23.892], [2.274, 7.887, 16.698], [9.7, 10.041, 20.121], [1.141, 8.55, 22.07], [9.886, 5.792, 23.836], [2.892, 9.666, 22.367], [8.579, 1.005, 16.041], [7.885, 10.036, 14.379], [7.656, 7.373, 18.245], [7.97, 4.665, 17.714], [7.229, 4.829, 12.704], [9.545, 7.271, 19.94], [5.226, 5.708, 12.386], [0.488, 3.306, 15.97], [3.039, 9.246, 14.238], [1.799, 3.08, 17.231], [2.887, 5.333, 15.854], [2.949, 7.208, 19.996], [0.552, 4.542, 14.672], [1.404, 6.043, 12.78], [5.611, 6.031, 10.729], [6.043, 2.947, 14.175], [3.994, 9.592, 12.176], [8.036, 9.28, 11.637], [4.066, 7.283, 15.202], [1.691, 10.448, 15.752]]}, "structure_after_r2SCAN": {"cell_angstrom": [10.5, 10.5, 29.0], "elements": "O O Si O O O O Si Si O O Si O O O Si O O Si Si Si O O Si O O O Si O O Si Si O O O O O Si Si O O O Si Si O O Si O O Si O O O O O O O O O Si O Si Si O O O O Si Si O O Si O Hf O Hf O Hf Hf O O Hf Hf O O O O Hf O O O O O O O Hf O Hf O Hf O Hf O O Hf O O Hf O O O Hf O Hf O O O O O Hf O O O Hf O O O O Hf Hf O Hf Hf Hf O O O Hf O O O O O Hf La O O La O O Al Al O O O O O O O O La La La La", "tags": "01110100010100111001001000001100110001001010111011101010000110101111011111221112112122221122211211111212211122222222111112111212122112122221122211111111111111111111", "positions_angstrom": [[2.293, 9.936, 7.079], [7.907, 0.584, 9.726], [2.546, 6.58, 11.704], [2.761, 5.53, 10.524], [10.026, 10.475, 7.284], [10.157, 8.431, 11.589], [7.614, 9.796, 5.975], [3.198, 8.731, 6.484], [0.568, 2.601, 8.552], [-0.088, 1.847, 15.072], [9.346, 1.275, 5.187], [3.301, 3.15, 11.964], [1.461, 1.271, 8.56], [9.196, 4.045, 5.318], [5.381, 0.396, 14.087], [6.862, 6.41, 9.616], [7.803, 4.213, 15.238], [6.15, 9.936, 8.131], [1.002, 10.329, 7.978], [8.322, 4.384, 11.341], [3.392, 6.002, 7.361], [3.493, 7.612, 7.637], [5.669, 5.538, 14.164], [0.441, 7.893, 5.684], [5.853, 1.203, 6.169], [0.282, 7.858, 7.326], [1.754, 5.787, 7.427], [6.083, 5.442, 6.626], [7.53, 7.84, 9.846], [5.552, 0.097, 10.63], [0.398, 6.431, 8.136], [9.341, 2.633, 6.108], [8.01, 5.253, 10.035], [3.383, 2.982, 10.357], [2.081, 8.043, 5.412], [0.166, 2.857, 7.01], [4.703, 9.292, 6.003], [2.872, 4.269, 9.52], [6.062, 10.117, 6.514], [10.09, 9.16, 5.103], [1.767, 3.452, 12.478], [6.029, 2.026, 8.63], [0.671, 4.613, 12.852], [9.2, 10.286, 5.879], [0.862, 9.447, 9.35], [1.374, 3.884, 9.084], [6.337, 9.562, 14.266], [9.614, 5.577, 7.54], [9.462, 0.724, 11.712], [4.917, 1.92, 13.879], [9.824, 2.409, 9.533], [6.267, 6.156, 8.069], [4.345, 4.228, 12.432], [4.55, 5.86, 6.159], [3.852, 1.737, 12.618], [10.116, 6.56, 5.172], [7.469, 5.895, 5.853], [5.995, 3.833, 6.63], [8.076, 2.392, 7.087], [6.318, 0.556, 9.304], [3.874, 6.876, 12.571], [9.087, 5.544, 5.964], [8.868, 1.635, 10.574], [3.85, 4.76, 8.33], [2.196, 8.045, 11.058], [9.84, 4.491, 11.95], [5.916, 8.57, 13.07], [0.666, 8.252, 10.405], [6.465, 2.39, 7.112], [7.931, 2.837, 11.156], [0.411, 6.794, 9.679], [6.79, 4.358, 14.026], [4.289, 2.795, 18.014], [7.979, 1.278, 19.163], [4.35, 0.823, 21.461], [7.842, 2.085, 23.04], [9.755, 9.929, 16.221], [0.926, 3.715, 18.759], [3.63, 3.809, 16.474], [6.088, 3.236, 23.469], [4.421, 7.781, 17.799], [2.69, 8.912, 18.112], [9.588, 4.671, 21.938], [7.771, 2.614, 17.685], [4.349, 6.073, 21.456], [9.595, 0.795, 23.414], [0.839, 0.829, 21.457], [4.344, 7.333, 23.037], [2.106, 2.168, 19.448], [7.665, 10.35, 17.711], [9.598, 8.486, 23.467], [7.845, 8.801, 21.654], [4.347, 8.8, 21.649], [6.077, 1.357, 19.6], [1.711, 0.167, 17.428], [4.343, 2.085, 23.04], [6.112, 5.705, 19.659], [0.884, 6.184, 16.114], [10.064, 2.154, 18.928], [4.111, 6.03, 19.105], [4.647, 5.313, 17.316], [0.84, 2.086, 23.039], [4.058, 2.485, 15.086], [0.839, 3.553, 21.648], [0.841, 7.336, 23.034], [9.641, 7.074, 16.573], [10.106, 4.326, 16.931], [5.922, 9.211, 17.764], [6.099, 0.795, 23.412], [4.342, 3.547, 21.645], [2.591, 6.043, 23.399], [9.595, 9.923, 21.941], [7.838, 6.079, 21.457], [2.59, 4.666, 21.935], [7.839, 3.552, 21.65], [0.834, 6.076, 21.454], [4.305, 10.368, 17.878], [2.613, 4.765, 19.81], [0.643, 8.647, 18.56], [9.256, 8.706, 17.664], [1.372, 5.776, 17.958], [2.592, 8.483, 23.465], [2.629, 10.15, 19.847], [4.09, 1.344, 19.261], [10.005, 4.888, 19.734], [6.093, 6.044, 23.413], [6.171, 9.014, 19.826], [6.092, 8.485, 23.471], [0.672, 6.787, 19.55], [6.098, 9.919, 21.943], [7.85, 0.828, 21.459], [0.819, 0.575, 19.235], [7.298, 7.368, 19.882], [6.091, 4.67, 21.94], [5.94, 8.949, 15.714], [9.59, 3.237, 23.467], [2.592, 0.794, 23.408], [7.844, 7.333, 23.041], [2.591, 3.235, 23.465], [1.969, 7.967, 16.283], [9.439, 10.25, 19.73], [0.844, 8.803, 21.643], [9.589, 6.045, 23.409], [2.595, 9.919, 21.94], [8.302, 1.304, 15.631], [7.837, 10.06, 14.1], [7.334, 7.621, 17.877], [7.942, 4.902, 17.429], [7.314, 4.899, 12.554], [9.238, 7.461, 19.556], [5.261, 5.711, 12.312], [0.386, 3.348, 15.708], [3.022, 9.259, 14.029], [1.762, 3.189, 16.831], [2.688, 5.434, 15.444], [2.652, 7.447, 19.587], [0.346, 4.617, 14.457], [1.336, 6.085, 12.646], [5.676, 6.18, 10.705], [6.292, 2.787, 13.79], [4.003, 9.564, 12.02], [8.077, 9.273, 11.552], [4.062, 7.279, 15.125], [1.291, 10.317, 15.203]]}, "run_times": ["melt and quench of 2 cells with the learned potential PET-MAD, 64 runs (164 atoms): 2,437 to 4,564 s each on 4 vCPUs (AMD EPYC, Intel Xeon).", "r²SCAN relaxation, 128 runs (164 atoms): 139 to 1,220 s each on 16 vCPUs (AMD EPYC, Intel Xeon).", "HSE06 single point, 4 runs (164 atoms): 522 to 1,167 s each on 16 vCPUs (AMD EPYC, Intel Xeon)."]}